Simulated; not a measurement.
{"material": "amorphous SiO₂/largely crystalline HfO₂ with an oxide layer of 50% Li and 50% Sn, at 3.6×10¹⁴ cations/cm²", "family": "thinner and thicker dipole layers between amorphous silica and largely crystalline hafnia", "design": {"dopant": "Sn", "codopant": "Li", "share": 50, "cations": 4}, "added_cations_1e14_per_cm2": {"Li": 1.81, "Sn": 1.81}, "method": "Learned potentials made this structure. NEP89 quenched the two films, and PET-MAD relaxed them, and then, with every mass set to 25 u, melted the middle of the stack at 5000 K, held it at 3200 K for 4.5 ps, cooled it to 1400 K in 9 ps and then to 100 K, and relaxed it. r²SCAN at 500 eV (PAW, Γ point, dipole correction) then relaxed it for up to 12 steps, towards 0.12 eV/Å. Atoms tagged 0 stayed where the potentials put them, and those tagged 2 moved as one body. The undoped stacks' and crystalline oxides' values were calculated beforehand in the DFT code, with the same PAW files. A threshold shift is the vacuum step of a blank, which is the same stack with a layer of HfO₂, less this stack's. The blank's layer has as many cations as this one. What HSE06 adds to the blank is taken from a blank with eight. No cell was tested for whether bonds still join the silica to the hafnia.", "check_against_measurements": "At this dose the method failed its check. With La, Al and Y, mean shifts from the blank were 0.165 V off, where predicting no shift gives 0.166, though the three came out in the measured order. From the stack with no layer, which wasn't the check's zero, they were 0.05 V off. The measured values were interpolated or scaled from other doses, and the other elements and quantities are unchecked at this one. No measured shift was compared for Li. No measured shift was compared for Sn.", "limits": "There is no silicon channel, gate metal or fixed charge, and the layer was put at the interface by hand. The potentials have no explicit long-range electrostatics. PET-MAD's energies favour large dipoles more than r²SCAN's do, so it probably exaggerates differences between layers. The slab's free faces can set its gap. The melt's height is fixed by an assumed volume for each oxide, which the added thickness mostly repeats.", "note": "This is one small glass. Its step scatters from glass to glass by 0.6 to 1.2 V, depending on the layer, so only the mean of many is a prediction. A state's shares are as the DFT code divides it among the atoms, and another division would give other shares.", "zero_of_the_shifts": "The blank only adds HfO₂ to HfO₂, which should shift nothing, yet its vacuum step lies 0.21 ± 0.05 V from that of the stack with no layer, for an unknown cause. So the zero of these shifts is unsure by about that much, and those from the blank were mostly more negative than the measured ones.", "threshold_shift_of_all_cells_V": {"mean": -0.306, "standard_error": 0.077, "cells": 124, "mean_from_the_stack_with_no_layer": -0.094}, "r2SCAN": {"vacuum_step_hafnia_less_silica_eV": -0.206, "slab_gap_eV": 3.126, "highest_filled_state_shares": {"Si": 0.0, "O": 0.95, "Hf": 0.05, "Li": 0.0, "Sn": 0.0}, "lowest_empty_state_shares": {"Si": 0.01, "O": 0.54, "Hf": 0.15, "Li": 0.0, "Sn": 0.31}, "threshold_shift_V": -1.733, "largest_force_left_eV_per_angstrom": 0.106, "dopants": {"Li": {"effective_coordination_number": 2.93, "oxygen_bond_angstrom": 1.93, "share_of_its_oxygens_on_Si": 1.0, "share_of_its_oxygens_on_Hf": 0.5}, "Sn": {"effective_coordination_number": 5.33, "oxygen_bond_angstrom": 2.074, "share_of_its_oxygens_on_Si": 0.11, "share_of_its_oxygens_on_Hf": 1.0}}, "Si_O_Si_bridges": 41, "oxygens_on_one_Si": 14, "O_O_bonds": 0}, "structure_from_the_learned_potentials": {"cell_angstrom": [10.5, 10.5, 28.0], "elements": "Si O O Si O O O O O O O O O O Si O O O O Si O Si O Si O O O Si O O Si O Si Si O O O O O Si O O Si Si Si Si Si O O O O O O Si Si O O O Si Si Si Si O O O O O O Si Si O O O O O Hf O O Hf Hf O O O Hf Hf O Hf O Hf O O Hf O O O O O O O O O O Hf Hf O Hf O Hf Hf Hf O O Hf O O O O O O O O Hf O O O O O O Hf O O Hf O Hf Hf O Hf O Hf Hf Hf O O O O Li O O Sn Li O O Sn", "tags": "011000001100101101111111010100100110011011101011111001101100001100000110122221121212221222111222221221211121111121112211121121211222111122212122111111111", "positions_angstrom": [[5.218, 5.362, 8.261], [1.129, 4.99, 12.162], [9.129, 3.482, 9.628], [4.324, 3.213, 6.372], [1.137, 1.319, 6.188], [6.629, 0.207, 6.39], [0.399, 10.289, 8.342], [4.559, 6.758, 7.702], [2.86, 3.607, 10.348], [9.948, 2.905, 14.332], [2.836, 3.386, 5.73], [2.194, 7.564, 6.918], [0.668, 8.083, 10.38], [7.838, 1.337, 8.508], [2.19, 2.355, 9.535], [9.144, 6.158, 10.322], [4.456, 1.588, 6.501], [9.005, 8.881, 10.087], [2.75, 7.942, 13.5], [9.326, 6.792, 13.97], [5.365, 5.556, 9.87], [3.997, 10.219, 9.488], [3.016, 0.987, 9.36], [7.007, 2.22, 11.979], [0.028, 6.51, 5.77], [8.096, 7.402, 14.762], [10.154, 7.907, 7.923], [9.62, 7.576, 10.941], [5.563, 3.87, 5.496], [4.366, 4.037, 7.795], [1.784, 1.531, 12.186], [4.326, 9.26, 6.549], [7.028, 4.199, 6.198], [9.75, 4.962, 9.374], [9.502, 7.625, 12.53], [3.38, 8.829, 8.914], [7.637, 2.713, 6.406], [4.57, 9.844, 10.918], [5.982, 1.056, 12.364], [1.472, 2.885, 6.466], [3.009, 6.127, 10.823], [4.932, 7.354, 11.952], [4.383, 7.975, 13.365], [0.607, 7.782, 6.6], [1.937, 4.891, 10.79], [0.201, 0.11, 6.721], [9.0, 0.64, 16.091], [4.762, 4.825, 12.452], [0.36, 6.791, 14.677], [0.86, 0.433, 12.904], [3.322, 1.051, 12.219], [1.792, 2.91, 8.058], [9.182, 0.542, 6.409], [4.598, 5.898, 11.274], [8.065, 2.272, 9.836], [9.522, 5.233, 7.819], [6.675, 2.879, 10.484], [1.135, 1.874, 10.712], [10.381, 8.952, 9.155], [7.81, 1.194, 6.906], [5.103, 0.162, 6.942], [3.623, 8.076, 7.488], [0.847, 5.024, 9.599], [8.396, 1.475, 11.284], [5.194, 0.178, 8.55], [0.514, 9.245, 5.885], [6.644, 5.122, 7.493], [0.252, 3.848, 5.993], [9.777, 5.136, 6.232], [4.663, 0.176, 12.307], [9.519, 0.307, 14.59], [8.309, 4.967, 5.51], [9.126, 4.686, 16.438], [5.338, 8.45, 20.679], [5.339, 5.732, 20.495], [1.841, 6.986, 22.077], [1.84, 5.732, 20.495], [5.728, 8.924, 16.485], [8.828, 8.642, 18.323], [5.336, 1.73, 22.068], [1.788, 8.561, 16.796], [3.586, 0.438, 22.433], [3.343, 9.51, 18.695], [7.087, 9.568, 20.965], [0.088, 4.323, 20.982], [1.835, 3.206, 20.686], [0.763, 1.414, 14.766], [7.085, 2.878, 22.502], [8.835, 1.731, 22.071], [8.838, 3.209, 20.69], [4.485, 2.587, 14.444], [1.862, 3.957, 17.722], [2.509, 1.969, 17.932], [7.087, 8.132, 22.499], [1.831, 0.482, 20.482], [8.842, 5.737, 20.501], [8.835, 0.484, 20.482], [1.84, 8.453, 20.678], [10.233, 7.02, 18.531], [0.086, 2.877, 22.504], [5.336, 0.48, 20.481], [8.028, 1.928, 16.074], [3.588, 4.32, 20.975], [0.788, 4.428, 14.055], [5.209, 1.15, 17.308], [4.647, 4.538, 14.45], [3.589, 8.134, 22.498], [1.603, 7.525, 18.542], [5.237, 4.805, 18.169], [8.938, 5.311, 18.234], [0.333, 9.439, 18.777], [2.698, 5.312, 14.593], [5.339, 6.984, 22.078], [5.158, 6.519, 17.434], [2.455, 0.552, 15.742], [3.458, 4.416, 18.948], [7.085, 0.436, 22.438], [3.591, 5.689, 22.45], [7.089, 9.451, 18.92], [4.184, 3.947, 16.624], [6.451, 4.954, 15.371], [3.589, 9.569, 20.961], [7.154, 4.443, 18.772], [1.758, 2.72, 13.302], [7.089, 5.689, 22.455], [7.889, 7.032, 17.593], [8.839, 8.455, 20.687], [0.17, 4.281, 18.77], [5.312, 9.912, 18.08], [5.338, 3.205, 20.683], [0.096, 5.69, 22.458], [1.835, 1.73, 22.07], [7.266, 3.152, 13.221], [2.187, 7.129, 15.323], [6.476, 7.162, 16.003], [4.853, 7.038, 14.614], [0.09, 9.571, 20.963], [0.083, 0.436, 22.438], [8.841, 6.988, 22.083], [8.148, 3.664, 15.001], [7.088, 4.323, 20.98], [0.014, 1.006, 16.764], [3.586, 2.878, 22.499], [0.093, 8.134, 22.497], [9.254, 5.193, 13.742], [2.135, 7.711, 11.632], [2.034, 6.05, 17.218], [8.571, 9.768, 16.789], [1.696, 0.115, 17.713], [9.445, 0.334, 12.667], [4.803, 9.542, 13.456], [1.472, 3.334, 15.839], [3.834, 1.981, 16.201]]}, "structure_after_r2SCAN": {"cell_angstrom": [10.5, 10.5, 28.0], "elements": "Si O O Si O O O O O O O O O O Si O O O O Si O Si O Si O O O Si O O Si O Si Si O O O O O Si O O Si Si Si Si Si O O O O O O Si Si O O O Si Si Si Si O O O O O O Si Si O O O O O Hf O O Hf Hf O O O Hf Hf O Hf O Hf O O Hf O O O O O O O O O O Hf Hf O Hf O Hf Hf Hf O O Hf O O O O O O O O Hf O O O O O O Hf O O Hf O Hf Hf O Hf O Hf Hf Hf O O O O Li O O Sn Li O O Sn", "tags": "011000001100101101111111010100100110011011101011111001101100001100000110122221121212221222111222221221211121111121112211121121211222111122212122111111111", "positions_angstrom": [[5.218, 5.362, 8.261], [1.034, 5.024, 12.084], [9.01, 3.515, 9.647], [4.324, 3.213, 6.372], [1.137, 1.319, 6.188], [6.629, 0.207, 6.39], [0.399, 10.289, 8.342], [4.559, 6.758, 7.702], [2.799, 3.566, 10.372], [9.691, 2.918, 14.173], [2.836, 3.386, 5.73], [2.194, 7.564, 6.918], [0.621, 8.088, 10.387], [7.838, 1.337, 8.508], [2.15, 2.331, 9.524], [9.103, 6.18, 10.291], [4.456, 1.588, 6.501], [8.976, 8.908, 10.036], [2.526, 7.946, 13.34], [9.122, 6.792, 13.884], [5.362, 5.569, 9.863], [3.98, 10.228, 9.473], [2.988, 0.978, 9.315], [6.812, 2.235, 11.907], [0.028, 6.51, 5.77], [7.876, 7.388, 14.665], [10.154, 7.907, 7.923], [9.543, 7.605, 10.914], [5.563, 3.87, 5.496], [4.366, 4.037, 7.795], [1.606, 1.493, 12.123], [4.326, 9.26, 6.549], [7.028, 4.199, 6.198], [9.694, 4.96, 9.374], [9.333, 7.682, 12.484], [3.38, 8.829, 8.914], [7.637, 2.713, 6.406], [4.496, 9.858, 10.918], [5.828, 1.06, 12.35], [1.472, 2.885, 6.466], [2.938, 6.113, 10.681], [4.785, 7.36, 11.904], [4.155, 7.98, 13.285], [0.607, 7.782, 6.6], [1.876, 4.87, 10.744], [0.201, 0.11, 6.721], [8.696, 0.646, 15.954], [4.58, 4.813, 12.369], [0.156, 6.75, 14.571], [0.644, 0.405, 12.803], [3.143, 1.01, 12.182], [1.792, 2.91, 8.058], [9.182, 0.542, 6.409], [4.501, 5.903, 11.212], [7.966, 2.287, 9.827], [9.522, 5.233, 7.819], [6.516, 2.836, 10.382], [1.033, 1.83, 10.618], [10.381, 8.952, 9.155], [7.81, 1.194, 6.906], [5.103, 0.162, 6.942], [3.623, 8.076, 7.488], [0.792, 4.971, 9.554], [8.246, 1.518, 11.289], [5.194, 0.178, 8.55], [0.514, 9.245, 5.885], [6.644, 5.122, 7.493], [0.252, 3.848, 5.993], [9.777, 5.136, 6.232], [4.508, 0.18, 12.312], [9.234, 0.318, 14.458], [8.309, 4.967, 5.51], [8.893, 4.734, 16.262], [4.978, 8.37, 20.488], [4.979, 5.651, 20.303], [1.482, 6.906, 21.885], [1.48, 5.652, 20.303], [5.433, 8.921, 16.3], [8.499, 8.624, 18.16], [4.976, 1.65, 21.876], [1.488, 8.53, 16.626], [3.226, 0.357, 22.241], [3.01, 9.456, 18.518], [6.727, 9.488, 20.773], [-0.272, 4.243, 20.791], [1.476, 3.125, 20.494], [0.473, 1.411, 14.647], [6.725, 2.797, 22.311], [8.475, 1.65, 21.879], [8.478, 3.128, 20.498], [4.23, 2.543, 14.338], [1.508, 3.931, 17.609], [2.195, 1.948, 17.809], [6.727, 8.052, 22.307], [1.472, 0.402, 20.29], [8.482, 5.656, 20.309], [8.475, 0.403, 20.29], [1.48, 8.372, 20.487], [9.902, 6.985, 18.365], [-0.274, 2.797, 22.312], [4.976, 0.399, 20.289], [7.751, 1.954, 15.921], [3.228, 4.24, 20.783], [0.558, 4.435, 13.942], [4.897, 1.114, 17.162], [4.409, 4.49, 14.356], [3.23, 8.054, 22.306], [1.265, 7.496, 18.372], [4.915, 4.825, 18.05], [8.605, 5.293, 18.072], [-0.002, 9.404, 18.588], [2.47, 5.274, 14.49], [4.979, 6.904, 21.886], [4.845, 6.524, 17.276], [2.16, 0.534, 15.621], [3.118, 4.38, 18.77], [6.725, 0.356, 22.246], [3.231, 5.609, 22.258], [6.74, 9.382, 18.741], [3.948, 3.924, 16.486], [6.2, 4.975, 15.243], [3.229, 9.488, 20.769], [6.825, 4.405, 18.588], [1.524, 2.7, 13.201], [6.729, 5.609, 22.263], [7.559, 7.012, 17.454], [8.479, 8.375, 20.495], [-0.195, 4.22, 18.608], [4.986, 9.87, 17.91], [4.978, 3.124, 20.492], [-0.264, 5.609, 22.266], [1.475, 1.65, 21.878], [6.989, 3.244, 13.096], [1.992, 7.104, 15.2], [6.202, 7.159, 15.87], [4.53, 7.022, 14.544], [-0.27, 9.49, 20.771], [-0.277, 0.355, 22.246], [8.481, 6.907, 21.892], [7.91, 3.683, 14.866], [6.728, 4.242, 20.788], [-0.293, 1.003, 16.636], [3.226, 2.798, 22.307], [-0.267, 8.053, 22.305], [9.036, 5.208, 13.575], [2.092, 7.698, 11.49], [1.726, 6.008, 17.075], [8.246, 9.779, 16.642], [1.383, 0.09, 17.576], [9.231, 0.26, 12.569], [4.619, 9.528, 13.44], [1.192, 3.312, 15.706], [3.519, 1.976, 16.088]]}, "run_times": ["melt and quench of 2 cells with the learned potential PET-MAD, 64 runs (153 atoms): 2,410 to 6,810 s each on 4 vCPUs (AMD EPYC, Intel Xeon).", "r²SCAN relaxation, 128 runs (153 atoms): 100 to 807 s each on 16 vCPUs (AMD EPYC, Intel Xeon).", "HSE06 single point, 4 runs (153 atoms): 536 to 932 s each on 16 vCPUs (AMD EPYC, Intel Xeon)."]}